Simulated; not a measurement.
{"formula": "Y2Ir3CuSi4", "space_group": "P-4m2", "property": "relaxed structure and formation energy", "method": {"name": "r²SCAN", "program": "dft", "known_error": "On alloys and other crystals with few anions or none in our tests, it missed measured formation enthalpies by 0.05 eV per atom and volumes by 1.5% on average. Its competing phases and elements may have used any of our builds. Put on one zero, their energies agreed within 0.13 meV per atom in nine of ten, but about one magnetic run in fifty ended in another state."}, "notes": ["A learned potential took the relaxation's first steps, and DFT finished it. No distortion of lower symmetry was looked for, except any that an order of spins or orbitals brings, so the crystal may be unstable against one.", "The values with spin–orbit coupling rest on a further run, with no atom moved. All the others leave it out.", "The hull is built from a list of measured and predicted phases of these elements, in the same method. Most of those were relaxed by a learned potential and then loosely by DFT, which in a few left the potential's cell as it was.", "In our tests the cohesive energies of 22 transition metals missed by 0.4 eV per atom on average, and a compound carries its elements' errors in proportion.", "The states at the Fermi level are averaged over about 0.1 eV.", "A label such as Ir1 counts that element's sites, in the structure's order.", "The formation energy is relative to hcp Y (ferromagnetic in r²SCAN, unlike the real metal; the moments lower that metal by about 40 meV per Y atom), fcc Ir, fcc Cu and diamond Si.", "Our list of phases has no other structure of this formula, so none was compared."], "values": {"formation_energy_eV_per_atom": -0.972, "energy_above_hull_meV_per_atom": 68, "cohesive_energy_eV_per_atom": 6.19, "band_gap_eV": 0.0, "states_at_fermi_level_per_eV_per_atom": 0.44, "unenhanced_sommerfeld_coefficient_mJ_per_K2_per_mol_of_atoms": 1.03, "density_g_per_cm3": 9.36, "volume_Å3_per_atom": 16.51, "magnetic_order": "none", "formation_energy_with_spin_orbit_eV_per_atom": -0.966, "band_gap_with_spin_orbit_eV": 0.0, "states_at_fermi_level_with_spin_orbit_per_eV_per_atom": 0.46, "dimensions_of_bonding": 3, "is_polar": false, "nearest_neighbours_Å": {"Ir–Si": 2.36, "Cu–Si": 2.42, "Y–Ir": 3.12}, "neighbours": {"Y": "6 Ir (4 at 3.12 and 2 at 3.23 Å), 8 Si (4 at 3.13 and 4 at 3.18 Å) and 2 Cu at 3.23 Å [1 more Si at 3.80 Å]", "Ir1": "4 Si at 2.42 Å, 4 Cu at 2.89 Å and 4 Y at 3.23 Å", "Ir2": "5 Si (1 at 2.36 and 4 at 2.41 Å) and 4 Y at 3.12 Å", "Cu": "4 Si at 2.42 Å, 4 Ir at 2.89 Å and 4 Y at 3.23 Å", "Si1 and Si2": "4 Ir at 2.41 Å, 4 Si at 2.89 Å and 4 Y at 3.18 Å", "Si3": "3 Ir (1 at 2.36 and 2 at 2.42 Å), 2 Cu at 2.42 Å and 4 Y at 3.13 Å"}, "shortest_distances_of_other_pairs_Å": {"Ir–Ir": 3.85}, "lowest_mixture_of_other_formulas": [{"formula": "YIr2Si2", "space_group": "I4/mmm", "share_of_atoms": 0.75, "formation_energy_eV_per_atom": -1.175, "structure_is_from": "the Materials Project"}, {"formula": "YCu2Si2", "space_group": "I4/mmm", "share_of_atoms": 0.25, "formation_energy_eV_per_atom": -0.632, "structure_is_from": "the Materials Project"}], "energy_above_that_mixture_meV_per_atom": 68}, "structure": {"cell": {"a": 4.087, "c": 9.879}, "sites": [["Y", "2g", 0, 0.5, 0.253], ["Ir", "1a", 0, 0, 0], ["Ir", "2g", 0, 0.5, 0.6286], ["Cu", "1b", 0.5, 0.5, 0], ["Si", "1c", 0.5, 0.5, 0.5], ["Si", "1d", 0, 0, 0.5], ["Si", "2g", 0, 0.5, 0.868]], "relaxed_in": "r²SCAN", "before_relaxation": {"source": "a calculated one from the Alexandria database", "space_group": "P-4m2", "cell": {"a": 4.127, "c": 9.884}, "sites": [["Y", "2g", 0, 0.5, 0.2542], ["Ir", "1a", 0, 0, 0], ["Ir", "2g", 0, 0.5, 0.6278], ["Cu", "1b", 0.5, 0.5, 0], ["Si", "1c", 0.5, 0.5, 0.5], ["Si", "1d", 0, 0, 0.5], ["Si", "2g", 0, 0.5, 0.8685]]}}, "notes_on_the_results": {"notes": ["No lower state came from starting with parallel or opposed spins."]}, "run_times": {"relaxation_and_ground_state": ["The learned potential PET-MAD, first guess at the structure, which DFT may not use (10 atoms): 13 s on 4 vCPUs (AMD EPYC).", "r²SCAN single point, 11 runs: from 8 s (10 atoms, 216 k-points, light settings) to 42 s (20 atoms, 98 k-points, spin-polarised, light settings) on 4 vCPUs (AMD EPYC), summing to 4.1 min.", "r²SCAN single point (20 atoms, 108 k-points, spin-polarised, light settings): 25 s on 16 vCPUs (AMD EPYC).", "r²SCAN relaxation, 2 runs (10 atoms): 11 s (256 k-points, 5 steps) and 17 s (576 k-points, 4 steps) on 16 vCPUs (AMD EPYC).", "r²SCAN single point with band energies (10 atoms, 256 k-points, bands at 148 k-points): 15 s on 16 vCPUs (AMD EPYC).", "r²SCAN single point with density of states (10 atoms, 147 k-points, 1,176-point k-mesh for the density of states): 19 s on 4 vCPUs (AMD EPYC).", "r²SCAN+SOC single point with density of states (10 atoms, 147 k-points, 1,176-point k-mesh for the density of states): 23 s on 16 vCPUs (AMD EPYC).", "Together these used 43 vCPU-minutes."]}}